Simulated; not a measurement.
{"formula": "Mg0.733Zn0.267SiAs2", "space_group": "I-42d", "property": "random alloy", "of": {"alloy": "Mg1-xZnxSiAs2", "x": 0.267}, "method": {"name": "r²SCAN on a special quasirandom cell of 120 atoms, at 0 K and without the entropy of mixing; the gap is HSE06's without spin–orbit coupling, self-consistent on one k-point, plus what a dense mesh adds in the end members, and with degenerate band edges averaged", "program": "The DFT code, and icet 4.0 for the arrangement", "known_error": "In our tests on 14 alloys of tetrahedral semiconductors, the gap (with spin–orbit coupling, where that was calculated) was on average 0.2 eV narrower than the measured one (mostly at low temperature); outside the nitrides the bowing was on average 0.1 eV off, and usually too small; and six alloys' interaction parameters lay on average 0.03 eV from those fitted to phase diagrams, usually above."}, "notes": ["A point with no name holds a band edge of an end member, and in the alloy may lie on a valley's slope.", "The gap with spin–orbit coupling is HSE06's, less the 0.05 eV that the coupling takes from the end members' gaps in r²SCAN, in proportion.", "The distances are means over each shared site's 4 nearest atoms.", "The formation energy is relative to hcp Mg, hcp Zn, diamond Si and black As (not its usual form).", "Coordinates of k are in the reciprocal axes of the conventional cell."], "values": {"band_gap_eV": 1.82, "band_gap_with_spin_orbit_eV": 1.77, "gap_type": "direct", "valence_top_at": "Γ", "conduction_bottom_at": "Γ", "gaps_to_the_conduction_edge_at_other_points_eV": {"near k = (0.07, 0, 1)": 2.12}, "bowing_at_this_x_eV": -0.1, "end_members_gaps_in_this_structure_eV": {"MgSiAs2": 1.81, "ZnSiAs2": 1.77}, "mixing_energy_meV_per_atom": 7.4, "interaction_parameter_eV_per_shared_site": 0.151, "formation_energy_eV_per_atom": -0.376, "density_g_per_cm3": 3.87, "volume_Å3_per_atom": 22.89, "volume_above_vegards_law_percent": 0.1, "mean_nearest_neighbour_distances_Å": {"Mg–As": 2.6, "Zn–As": 2.49}}, "structure": {"cell": {"a": 5.817, "c": 10.822}, "sites": [[{"Mg": 0.733, "Zn": 0.267}, "4a", 0, 0, 0], ["Si", "4b", 0, 0, 0.5], ["As", "8d", 0.2802, 0.25, 0.125]], "relaxed_in": "r²SCAN", "starting_structure": "one between the relaxed MgSiAs2 and ZnSiAs2, both begun in the structure of MgSiAs2, which is a calculated one from the Materials Project"}, "ground_state": {"method": "r²SCAN", "program": "dft", "energy_above_hull_meV_per_atom": 7}, "notes_on_the_results": {"notes": ["The structure is the supercell's average, in MgSiAs2's symmetry, and the atoms lie up to 0.14 Å from its sites. A learned potential took the relaxation's first steps, and DFT finished it."]}, "run_times": {"this_property": ["r²SCAN single point, 2 runs (8 atoms): 6 s (200 k-points) and 8 s (75 k-points, spin-polarised) on 4 vCPUs (AMD EPYC 9R45).", "r²SCAN relaxation (8 atoms, 75 k-points, 5 steps): 16 s on 4 vCPUs (Intel Xeon Platinum 8488C).", "r²SCAN single point with band energies, 2 runs (8 atoms, 75 k-points): 8 s (bands at 11 k-points) and 12 s (bands at 38 k-points) on 4 vCPUs (Intel Xeon 6975P-C).", "The learned potential PET-MAD, first guess at the structure, which DFT may not use (8 atoms): 13 s on 4 vCPUs (Intel Xeon).", "r²SCAN single point, 4 runs (8 atoms): from 6 s (245 k-points) to 11 s (120 k-points) on 4 vCPUs (AMD EPYC), summing to 34 s.", "r²SCAN relaxation (8 atoms, 75 k-points, 5 steps): 7 s on 4 vCPUs (AMD EPYC).", "r²SCAN relaxation (120 atoms, 2×2×2 k-mesh, 4 steps): 2.5 min on 16 vCPUs (Intel Xeon).", "r²SCAN single point with band energies, 4 runs (8 atoms): from 4 s (15 k-points, bands at 4 k-points) to 7 s (75 k-points, bands at 38 k-points) on 4 vCPUs (AMD EPYC), summing to 20 s.", "r²SCAN single point with band energies (120 atoms, 1 k-point, bands at 5 k-points): 49 s on 16 vCPUs (AMD EPYC).", "The learned potential PET-MAD, relaxations of the shaken end members, with the choice of their supercell (120 atoms): 59 s on 4 vCPUs (AMD EPYC).", "HSE06 single point with band energies, 4 runs (8 atoms, bands at 4 k-points): from 11 s (75 k-points) to 28 s (5×5×5 k-mesh) on 16 vCPUs, summing to 76 s.", "icet and the learned potential PET-MAD, search for a special quasirandom structure, and its relaxation to start DFT from (120 atoms): 72 s on 4 vCPUs (AMD EPYC).", "r²SCAN+SOC single point with band energies, 2 runs (8 atoms, 15 k-points, bands at 4 k-points): 11 s each on 4 vCPUs (AMD EPYC).", "HSE06 single point with unfolded bands (120 atoms, 1 k-point, bands at 2 k-points): 30 min on 32 vCPUs (Intel Xeon).", "Together these used 18 vCPU-hours.", "Its runs, timed or not, include those on its pure end members."]}}